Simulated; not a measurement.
{"formula": "K2LiAsS4", "space_group": "Fddd", "property": "spin–orbit splittings at the band edges", "method": {"name": "r²SCAN with spin–orbit coupling", "program": "dft", "known_error": "In our tests on 11 semiconductors with no atom heavier than tellurium, r²SCAN's split-off energies were typically 5% under the measured ones (in Carrier and Wei, arXiv:cond-mat/0403409), while its gaps are usually too narrow, and its spin splittings have had only one test against measurement (Sakano et al., arXiv:1205.3005)."}, "notes": ["The bands, and so the gap, were made self-consistent with spin–orbit coupling, with no atom moved.", "The crystal has an inversion, which with time reversal keeps every level twofold, so no band's spins are split.", "Coordinates of k are in the reciprocal axes of the conventional cell.", "The remaining notes are on the crystal's structure and ground state.", "The gap in r²SCAN+rVV10 is typically 20 to 30% too narrow, by our tests."], "structure": {"origin_choice": 2, "cell": {"a": 5.689, "b": 12.777, "c": 23.173}, "sites": [["K", "16g", 0.125, 0.125, 0.3059], ["Li", "8a", 0.125, 0.125, 0.125], ["As", "8b", 0.125, 0.125, 0.625], ["S", "32h", 0.0945, 0.2742, 0.8224]], "relaxed_in": "r²SCAN+rVV10", "starting_structure": "a calculated one from the Alexandria database"}, "values": {"r²SCAN_gap_without_the_coupling_eV": 2.25, "r²SCAN_gap_with_the_coupling_eV": 2.25, "valence_top_at": "Γ", "conduction_bottom_at": "near k = (0.42, 0, 0)", "valence_spin_splitting_meV": 0, "valence_spin_splitting_coefficient_α_eV_Å": 0, "conduction_spin_splitting_meV": 0, "conduction_spin_splitting_coefficient_α_eV_Å": 0}, "ground_state": {"method": "r²SCAN+rVV10", "program": "dft", "energy_above_hull_meV_per_atom": 68, "magnetic_order": "none"}, "notes_on_the_results": {"notes": ["Without the coupling, neither edge is a threefold level that lies clear of the other bands, so no split-off energy is given."]}, "run_times": {"this_property": ["r²SCAN single point, 2 runs (16 atoms): 11 s (20 k-points) and 32 s (120 k-points) on 4 vCPUs (Intel Xeon).", "r²SCAN single point with band energies (16 atoms, 20 k-points, bands at 42 k-points): 9 s on 16 vCPUs (Intel Xeon).", "r²SCAN single point with band energies, 2 runs (16 atoms, 20 k-points): 24 s (bands at 30 k-points) and 25 s (bands at 29 k-points) on 4 vCPUs (Intel Xeon).", "r²SCAN+SOC single point with band energies (16 atoms, 20 k-points, with a search for the band edges over many further k-points): 24 s on 16 vCPUs (Intel Xeon).", "Together these used 15 vCPU-minutes."]}}